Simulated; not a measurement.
{"material": "Zr₃Cu₄Si₂ on GaAs(110)", "family": "metallic compounds on III–V and II–VI semiconductors", "design": {"semiconductor": "GaAs", "face": "(110)", "contact": "Zr3Cu4Si2"}, "name": "Zr₃Cu₄Si₂ on GaAs(110)", "semiconductor": "GaAs", "semiconductor_face": "(110)", "contact": "Zr3Cu4Si2", "contact_structure": "relaxed from COD 1539121", "contact_space_group": "P-62m", "spin": "none, so any magnetic order is left out", "terminating_element": null, "segregated_element": null, "method": "Periodic cells of alternating semiconductor and contact, each with two interfaces and its own orientation of the contact, which takes the strain. The learned potential PET-MAD chose each cell's endings and arrangement. Our DFT code then relaxed all but the semiconductor's middle in r²SCAN (PAW, 480 eV). A barrier joins r²SCAN's Fermi level to the bulk's HSE06 band edges through the electrostatic potential in that middle, with spin–orbit coupling in the valence edge. It and the interface energy are means of the cell's two interfaces. The interface energy is against the bulk semiconductor and the strained contact, whose strain energy is the learned potential's, at the chemical potentials given, which are in the middle of any range that is left free, and against the pure element for any added atoms. That with no reservoir has each cell at the potentials that favour it least, of those that the two crystals allow. A relaxation has settled once its forces are under 0.12 eV/Å and the next step promises under 0.03 eV, or once they are under 0.35 eV/Å and two steps have gained under 0.03 eV.", "check_against_measurements": {"summary": "This method failed its comparison with measurements on such contacts. Against 47 published barriers of cleanly laid contacts on III–V crystals, nearly all pure metals and two on an antimony-covered face, it was 0.30 eV off (root mean square), and 0.19 eV too low on average. The difference between two contacts on one crystal was 0.22 eV off, which is worse than the 0.17 eV of predicting none, though the difference between two semiconductors under one metal did beat that. These compounds, the ordered alloys and interface energies are unchecked. So these values are this method's, and aren't known to be a real contact's.", "properties": {}}, "notes": ["with one cell, the barrier is that of the arrangement found, and another search could give a different one", "arsenic's chemical potential is against its layers as r²SCAN relaxed them, which lie much further apart than in grey arsenic", "every interface is clean and at 0 K; the search lets the outer 3 to 4 Å of each crystal mix, which for a reactive metal can take up most or all of the contact, as that may be only 11 Å thick", "the search is short and can miss the lowest arrangement, and the barriers have no image lowering or band bending", "the k-mesh is shifted to leave out the zone's centre, so states at a band's very edge aren't sampled; a negative barrier means that the Fermi level lies in the band, and its size is rough", "VASP supplied the band edges' small steps from the k-mesh to the true extrema, and the spin–orbit shift"], "electron_barrier_eV": 0.51, "hole_barrier_eV": 0.71, "hse06_band_gap_eV": 1.23, "interface_energy_J_per_m2": 0.33, "interface_energy_with_no_reservoir_J_per_m2": 0.82, "values_are": "means over the cells", "cells_without_a_result": 0, "barrier_standard_error_eV": 0.14, "barrier_standard_error_is": "from the 0.14 eV by which such a contact's cells usually scatter", "chemical_potentials_against_the_elements_eV": {"Ga": -0.45, "As": -0.45, "Zr": -0.57, "Cu": -0.42, "Si": -0.85}, "cells": [{"contact_face": "(11-20)", "contact_strains_percent": [3.4, 0.5], "area_angstrom2": 90.9, "formula": "As52Cu28Ga51Si12Zr24", "electron_barrier_eV": 0.51, "hole_barrier_eV": 0.71, "interface_energy_J_per_m2": 0.33, "k_mesh": [4, 2, 1], "largest_force_eV_per_angstrom": 0.079, "relaxation_settled": true, "thickest_mixed_layer_angstrom": 0.9, "contact_atoms": 64, "contact_atoms_over_3.6_angstrom_from_the_semiconductors": 33, "structure_from_the_learned_potential": {"lattice_angstrom": [[8.019, 0.0, 0.0], [0.0, 11.341, 0.0], [3.999, -1.238, 37.051]], "species": ["Cu", "Cu", "Cu", "Cu", "Si", "Si", "Si", "Si", "Cu", "Cu", "Zr", "Zr", "Ga", "Zr", "Zr", "Zr", "Zr", "Cu", "Cu", "Cu", "Cu", "Cu", "Ga", "Ga", "As", "As", "Ga", "Ga", "As", "As", "As", "As", "As", "As", "Ga", "Ga", "Ga", "Ga", "Ga", "Ga", "Ga", "Ga", "As", "As", "As", "As", "Ga", "As", "Ga", "As", "Ga", "As", "Ga", "As", "Ga", "As", "Ga", "As", "Ga", "As", "Ga", "As", "Ga", "As", "Ga", "As", "Ga", "As", "Ga", "As", "Ga", "As", "Ga", "As", "Ga", "As", "Ga", "As", "Ga", "As", "Ga", "As", "Ga", "As", "Ga", "As", "Ga", "As", "Ga", "As", "Ga", "As", "Ga", "As", "Ga", "As", "Ga", "As", "Ga", "As", "Ga", "As", "As", "As", "As", "As", "Ga", "Ga", "Ga", "Ga", "Ga", "Ga", "Ga", "Ga", "As", "As", "As", "As", "As", "As", "As", "Ga", "As", "Zr", "Zr", "Zr", "Zr", "Zr", "Zr", "Ga", "Cu", "Cu", "Cu", "Cu", "Cu", "Si", "Si", "Si", "Cu", "Cu", "Si", "Zr", "Zr", "Zr", "Zr", "Zr", "Zr", "Cu", "Cu", "Cu", "Cu", "Cu", "Cu", "Si", "Si", "Si", "Si", "Cu", "Cu", "Zr", "Zr", "Zr", "Zr", "Zr", "Zr", "Cu", "Cu"], "cartesian_positions_angstrom": [[0.008, 6.066, -16.363], [0.007, 8.935, -16.325], [4.019, 6.091, -16.357], [4.017, 8.9, -16.253], [0.007, 11.269, -15.642], [0.008, 3.73, -15.682], [4.016, 11.247, -15.628], [4.018, 3.752, -15.669], [2.069, 7.51, -15.55], [5.968, 7.512, -15.548], [2.019, 1.836, -15.159], [6.017, 1.836, -15.159], [0.011, 7.491, -14.262], [1.977, 9.905, -14.152], [6.058, 9.908, -14.151], [6.05, 5.132, -14.181], [1.984, 5.131, -14.181], [4.016, 7.315, -13.966], [4.02, 0.628, -13.413], [0.007, 3.053, -13.428], [0.012, 0.61, -13.404], [4.018, 3.087, -13.418], [6.023, 1.927, -12.434], [2.011, 1.928, -12.434], [4.016, 5.273, -12.393], [0.007, 5.169, -12.34], [5.902, 7.998, -12.183], [2.127, 8.005, -12.177], [4.018, 9.948, -12.123], [0.008, 9.937, -12.095], [6.021, 1.35, -10.065], [2.008, 1.35, -10.065], [2.014, 7.127, -9.909], [6.012, 7.128, -9.911], [0.005, 11.278, -10.003], [4.014, 11.282, -9.998], [4.013, 5.737, -9.968], [0.003, 5.753, -9.973], [2.006, 2.81, -8.053], [6.018, 2.81, -8.053], [2.007, 8.558, -7.952], [6.017, 8.558, -7.953], [4.012, 4.22, -8.056], [0.002, 4.23, -8.059], [0.002, 9.924, -7.982], [4.012, 9.922, -7.983], [0.0, 0.0, -6.015], [6.015, 7.088, -6.015], [0.0, 5.671, -6.015], [6.015, 1.418, -6.015], [4.01, 0.0, -6.015], [2.005, 7.088, -6.015], [4.01, 5.671, -6.015], [2.005, 1.418, -6.015], [2.005, 2.835, -4.01], [0.0, 9.924, -4.01], [2.005, 8.506, -4.01], [0.0, 4.253, -4.01], [6.015, 2.835, -4.01], [4.01, 9.924, -4.01], [6.015, 8.506, -4.01], [4.01, 4.253, -4.01], [4.01, 5.671, -2.005], [2.005, 1.418, -2.005], [4.01, 11.341, -2.005], [2.005, 7.088, -2.005], [8.019, 5.671, -2.005], [6.015, 1.418, -2.005], [8.019, 11.341, -2.005], [6.015, 7.088, -2.005], [6.015, 8.506, 0.0], [4.01, 4.253, 0.0], [6.015, 2.835, 0.0], [4.01, 9.924, 0.0], [2.005, 8.506, 0.0], [0.0, 4.253, 0.0], [2.005, 2.835, 0.0], [0.0, 9.924, 0.0], [0.0, 0.0, 2.005], [6.015, 7.088, 2.005], [0.0, 5.671, 2.005], [6.015, 1.418, 2.005], [4.01, 0.0, 2.005], [2.005, 7.088, 2.005], [4.01, 5.671, 2.005], [2.005, 1.418, 2.005], [2.005, 2.835, 4.01], [0.0, 9.924, 4.01], [2.005, 8.506, 4.01], [0.0, 4.253, 4.01], [6.015, 2.835, 4.01], [4.01, 9.924, 4.01], [6.015, 8.506, 4.01], [4.01, 4.253, 4.01], [4.01, 5.671, 6.015], [2.005, 1.418, 6.015], [4.01, 0.0, 6.015], [2.005, 7.088, 6.015], [0.0, 5.671, 6.015], [6.015, 1.418, 6.015], [0.0, 0.0, 6.015], [6.015, 7.088, 6.015], [4.007, 4.092, 7.898], [-0.002, 4.198, 7.948], [4.007, 9.98, 8.024], [8.017, 9.973, 8.116], [6.008, 8.552, 8.012], [2.007, 8.551, 8.014], [1.967, 2.784, 8.063], [6.046, 2.784, 8.063], [4.012, 5.522, 9.797], [4.006, 0.3, 9.807], [0.001, 5.678, 9.85], [8.015, 0.349, 9.885], [5.929, 7.008, 9.917], [2.094, 7.008, 9.921], [6.007, 1.646, 10.27], [2.005, 1.646, 10.27], [4.003, 10.495, 11.893], [4.0, 4.352, 12.028], [8.012, 4.349, 12.028], [4.0, 8.084, 12.218], [8.012, 8.216, 12.282], [6.085, 6.301, 12.541], [1.919, 6.303, 12.547], [6.02, 2.782, 13.075], [1.985, 2.779, 13.075], [1.896, 9.715, 13.405], [6.106, 9.709, 13.406], [8.013, 0.584, 13.465], [4.004, 0.553, 13.783], [4.008, 4.86, 14.435], [8.018, 4.84, 14.452], [4.003, 7.693, 14.602], [8.014, 7.688, 14.631], [4.004, 2.49, 15.073], [8.012, 2.49, 15.13], [4.003, 10.045, 15.277], [6.003, 6.278, 15.192], [2.008, 6.277, 15.197], [8.012, 10.098, 15.352], [6.006, 0.623, 15.827], [2.003, 0.623, 15.827], [6.0, 3.927, 16.393], [2.009, 3.925, 16.393], [6.005, 8.61, 16.521], [2.004, 8.611, 16.522], [8.015, 6.267, 16.737], [4.006, 6.256, 16.748], [8.017, 10.516, 17.66], [4.009, 10.515, 17.614], [8.016, 2.03, 17.543], [4.007, 2.024, 17.515], [8.014, 8.105, 18.368], [4.004, 8.114, 18.35], [8.015, 4.407, 18.281], [4.005, 4.396, 18.287], [6.011, 0.583, 18.41], [2.004, 0.582, 18.409], [6.008, 6.25, 18.877], [2.004, 6.25, 18.879], [6.014, 9.542, 19.625], [1.997, 9.542, 19.625], [6.018, 2.971, 19.56], [1.996, 2.971, 19.56], [8.017, 0.586, 19.844], [4.007, 0.583, 19.833]]}, "structure_relaxed_in_r2scan": {"lattice_angstrom": [[8.019, 0.0, 0.0], [0.0, 11.341, 0.0], [3.999, -1.239, 37.047]], "species": ["Cu", "Cu", "Cu", "Cu", "Si", "Si", "Si", "Si", "Cu", "Cu", "Zr", "Zr", "Ga", "Zr", "Zr", "Zr", "Zr", "Cu", "Cu", "Cu", "Cu", "Cu", "Ga", "Ga", "As", "As", "Ga", "Ga", "As", "As", "As", "As", "As", "As", "Ga", "Ga", "Ga", "Ga", "Ga", "Ga", "Ga", "Ga", "As", "As", "As", "As", "Ga", "As", "Ga", "As", "Ga", "As", "Ga", "As", "Ga", "As", "Ga", "As", "Ga", "As", "Ga", "As", "Ga", "As", "Ga", "As", "Ga", "As", "Ga", "As", "Ga", "As", "Ga", "As", "Ga", "As", "Ga", "As", "Ga", "As", "Ga", "As", "Ga", "As", "Ga", "As", "Ga", "As", "Ga", "As", "Ga", "As", "Ga", "As", "Ga", "As", "Ga", "As", "Ga", "As", "Ga", "As", "As", "As", "As", "As", "Ga", "Ga", "Ga", "Ga", "Ga", "Ga", "Ga", "Ga", "As", "As", "As", "As", "As", "As", "As", "Ga", "As", "Zr", "Zr", "Zr", "Zr", "Zr", "Zr", "Ga", "Cu", "Cu", "Cu", "Cu", "Cu", "Si", "Si", "Si", "Cu", "Cu", "Si", "Zr", "Zr", "Zr", "Zr", "Zr", "Zr", "Cu", "Cu", "Cu", "Cu", "Cu", "Cu", "Si", "Si", "Si", "Si", "Cu", "Cu", "Zr", "Zr", "Zr", "Zr", "Zr", "Zr", "Cu", "Cu"], "cartesian_positions_angstrom": [[0.006, 6.042, -16.362], [0.006, 8.984, -16.305], [4.016, 6.097, -16.321], [4.016, 8.928, -16.253], [0.006, 11.314, -15.653], [0.006, 3.715, -15.671], [4.016, 11.269, -15.623], [4.016, 3.749, -15.656], [2.075, 7.533, -15.532], [5.958, 7.534, -15.531], [2.015, 1.838, -15.167], [6.017, 1.838, -15.167], [0.007, 7.462, -14.326], [1.974, 9.987, -14.185], [6.06, 9.987, -14.184], [6.045, 5.099, -14.172], [1.986, 5.099, -14.172], [4.015, 7.324, -13.925], [4.017, 0.612, -13.394], [0.006, 3.068, -13.418], [0.007, 0.59, -13.393], [4.016, 3.089, -13.405], [6.027, 1.926, -12.436], [2.005, 1.926, -12.436], [4.015, 5.233, -12.353], [0.006, 5.161, -12.311], [5.933, 7.995, -12.199], [2.095, 7.999, -12.196], [4.016, 9.898, -12.141], [0.005, 9.866, -12.113], [6.024, 1.333, -10.055], [2.003, 1.333, -10.055], [2.006, 7.138, -9.913], [6.021, 7.138, -9.914], [0.004, 11.242, -10.006], [4.013, 11.266, -10.0], [4.014, 5.757, -9.971], [0.004, 5.742, -9.962], [2.008, 2.808, -8.06], [6.016, 2.808, -8.06], [2.006, 8.559, -7.96], [6.017, 8.559, -7.96], [4.012, 4.229, -8.055], [0.002, 4.226, -8.044], [0.002, 9.922, -7.968], [4.012, 9.922, -7.975], [0.0, 0.0, -6.015], [6.015, 7.088, -6.015], [0.0, 5.671, -6.015], [6.015, 1.418, -6.015], [4.01, 0.0, -6.015], [2.005, 7.088, -6.015], [4.01, 5.671, -6.015], [2.005, 1.418, -6.015], [2.005, 2.835, -4.01], [0.0, 9.924, -4.01], [2.005, 8.506, -4.01], [0.0, 4.253, -4.01], [6.015, 2.835, -4.01], [4.01, 9.924, -4.01], [6.015, 8.506, -4.01], [4.01, 4.253, -4.01], [4.01, 5.671, -2.005], [2.005, 1.418, -2.005], [4.01, 11.341, -2.005], [2.005, 7.088, -2.005], [8.019, 5.671, -2.005], [6.015, 1.418, -2.005], [8.019, 11.341, -2.005], [6.015, 7.088, -2.005], [6.015, 8.506, 0.0], [4.01, 4.253, 0.0], [6.015, 2.835, 0.0], [4.01, 9.924, 0.0], [2.005, 8.506, 0.0], [0.0, 4.253, 0.0], [2.005, 2.835, 0.0], [0.0, 9.924, 0.0], [0.0, 0.0, 2.005], [6.015, 7.088, 2.005], [0.0, 5.671, 2.005], [6.015, 1.418, 2.005], [4.01, 0.0, 2.005], [2.005, 7.088, 2.005], [4.01, 5.671, 2.005], [2.005, 1.418, 2.005], [2.005, 2.835, 4.01], [0.0, 9.924, 4.01], [2.005, 8.506, 4.01], [0.0, 4.253, 4.01], [6.015, 2.835, 4.01], [4.01, 9.924, 4.01], [6.015, 8.506, 4.01], [4.01, 4.253, 4.01], [4.01, 5.671, 6.015], [2.005, 1.418, 6.015], [4.01, 0.0, 6.015], [2.005, 7.088, 6.015], [0.0, 5.671, 6.015], [6.015, 1.418, 6.015], [0.0, 0.0, 6.015], [6.015, 7.088, 6.015], [4.008, 4.078, 7.86], [-0.001, 4.193, 7.94], [4.008, 9.971, 8.012], [8.018, 9.972, 8.112], [6.009, 8.542, 8.033], [2.007, 8.542, 8.033], [1.967, 2.773, 8.061], [6.049, 2.773, 8.061], [4.007, 5.5, 9.751], [4.007, 0.296, 9.795], [-0.003, 5.678, 9.849], [8.017, 0.356, 9.901], [5.914, 6.98, 9.922], [2.1, 6.979, 9.922], [5.999, 1.66, 10.257], [2.015, 1.66, 10.257], [4.005, 10.497, 11.875], [4.006, 4.434, 12.042], [8.015, 4.351, 12.046], [4.005, 8.081, 12.189], [8.016, 8.25, 12.242], [6.146, 6.327, 12.588], [1.866, 6.326, 12.588], [5.994, 2.798, 13.094], [2.018, 2.799, 13.095], [1.905, 9.721, 13.411], [6.106, 9.722, 13.411], [8.015, 0.565, 13.518], [4.006, 0.552, 13.777], [4.004, 4.874, 14.477], [8.014, 4.851, 14.49], [4.004, 7.71, 14.592], [8.015, 7.714, 14.625], [4.005, 2.487, 15.08], [8.015, 2.495, 15.136], [4.005, 10.057, 15.289], [5.999, 6.302, 15.223], [2.011, 6.302, 15.224], [8.015, 10.093, 15.358], [6.007, 0.624, 15.851], [2.004, 0.624, 15.851], [6.002, 3.929, 16.404], [2.008, 3.929, 16.404], [6.007, 8.626, 16.534], [2.003, 8.626, 16.534], [8.015, 6.271, 16.762], [4.005, 6.272, 16.77], [8.014, 10.523, 17.653], [4.005, 10.516, 17.62], [8.015, 2.047, 17.549], [4.005, 2.037, 17.528], [8.015, 8.114, 18.375], [4.005, 8.123, 18.357], [8.015, 4.414, 18.304], [4.005, 4.399, 18.293], [6.011, 0.585, 18.426], [1.999, 0.585, 18.426], [6.006, 6.255, 18.87], [2.005, 6.255, 18.871], [6.011, 9.538, 19.621], [2.0, 9.537, 19.621], [6.012, 2.975, 19.556], [1.998, 2.975, 19.556], [8.015, 0.589, 19.853], [4.005, 0.594, 19.836]]}}], "notes_on_the_results": {"notes": ["the search could add or remove atoms at the chemical potentials given, as if from a reservoir, and the interface energy includes what that gained; had the two crystals been their only source, with pure elements left over, the same cells would give 0.82 J/m², or less if those elements reacted in turn", "the calculated gap is 0.2 to 0.4 eV narrower than the measured one"]}, "run_times": ["structure search with the learned potential PET-MAD (167 atoms): 734 s on 16 vCPUs (AMD EPYC).", "r²SCAN relaxation in our DFT code (167 atoms): 227 s on 16 vCPUs (AMD EPYC).", "r²SCAN single point in our DFT code (167 atoms): 188 s on 60 vCPUs (AMD EPYC)."]}